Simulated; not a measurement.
{"material": "monolayer α-In₂Se₃ (tetrahedral In down) on Cr(110)", "family": "contacts to monolayer semiconductors", "design": {"channel": "tetra-down-In2Se3", "contact": "Cr", "face": null}, "system": "monolayer α-In₂Se₃ (tetrahedral In down) on Cr(110)", "channel": "α-In₂Se₃ (tetrahedral In down)", "contact": "Cr", "contact_structure": "bcc", "contact_face": "(110)", "method": "One unstrained sheet on a slab of the contact, relaxed in r²SCAN+rVV10 by our DFT code, with 0.1 eV of Gaussian smearing, from a structure that the learned potential PET-MAD had chosen and relaxed. The free sheet's HSE06 band edges, with spin–orbit shifts from r²SCAN in VASP, are placed by the electrostatic potential at the sheet's innermost atoms. The values are the cells' weighted mean.", "check_against_measurements": {"summary": "Against published spectra of 18 monolayers on clean conductors (such as those of Bruix et al.), hole barriers were 0.20 eV off (root mean square, and 0.64 at worst), and the change from one channel to another 0.13 eV off, while three monolayer transistors' electron barriers (Xing et al. and Liu et al.) were 0.16 to 0.63 eV under the calculated ones. The change from one contact to another is much less sure: in those spectra it was 0.23 eV off, no better than predicting no change (0.20), and in devices, mostly of thicker flakes that were calculated as one sheet, it was 0.34 eV off against 0.42, a gain that rests on one laboratory's series, with only 5 of 14 large calculated changes measured at half their size or more. One more measured contact gave no result, as its relaxation didn't settle. A later comparison, with one spectrum each of MoSSe, WSSe, PtTe₂, phosphorene, arsenene and PbI₂ (such as that of Sakano et al.), was worse: their hole barriers were 0.38 eV off (0.73 for phosphorene), and a change of channel 0.41 eV, against 0.73 for predicting none. Beyond those, only the dichalcogenides of Mo and W, PtSe₂, InSe and GaSe were compared. The other properties, the metallic compounds and most of the other contacts weren't.", "properties": {"electron barrier": {"bar": "missed, with an error of 0.23 eV in a change of contact in spectra, against 0.20 for predicting no change, though it met the bar in devices and, over all the spectra, for a change of channel", "least_change_taken_as_resolved": "0.45 eV"}, "hole barrier": {"bar": "missed, with an error of 0.23 eV in a change of contact in spectra, against 0.20 for predicting no change, though it met the bar in devices and, over all the spectra, for a change of channel", "least_change_taken_as_resolved": "0.45 eV"}}, "failed": {"a barrier's change between two contacts, against spectra": "an error in a change of 0.23 eV, against a bar of 0.40 and 0.20 for predicting no change, though it beat that against devices"}}, "limits": "This is an ideal, clean and static contact to an undoped sheet, unlike a metal that is evaporated straight onto one. The free sheet's edges are moved rigidly, which leaves out the contact's screening of the gap and the mixing of their states. Barriers read from transistors can be far lower. Only pure Fe, Co and Ni have spin, and no charge density wave is looked for, though a contact's free top layer can relax into one. The sheet can shift one thin slab's work function by up to about 0.3 eV.", "notes": ["its edges are moved with the potential at its middle, so once carriers enter a band that lies on one side, the barriers can be off by about 0.3 eV"], "caution": "Some of these results are doubtful; see the notes after them.", "definitions": "The electron barrier is the sheet's conduction edge less the Fermi level, and the hole barrier the Fermi level less its valence edge. The spacing is between the two facing planes of atoms. The work of separation parts the two without letting either relax.", "free_sheet": {"structure": "α", "lattice_A": [4.028, 4.028], "ionisation_energy_eV": 5.498, "electron_affinity_eV": 3.96}, "values": {"electron_barrier_eV": 0.651, "hole_barrier_eV": 0.886, "work_function_of_slab_underside_eV": 5.013, "vacuum_level_change_on_adding_sheet_eV": 0.491, "rigid_work_of_separation_J_per_m2": 5.482, "spacing_between_outer_planes_A": 1.859}, "cells": [{"contact_thickness": "5 planes", "contact_strains": [0.0089, -0.0114], "area_A2": 56.2, "weight": 0.5, "values": {"electron_barrier_eV": 0.686, "hole_barrier_eV": 0.852, "work_function_of_slab_underside_eV": 5.004, "vacuum_level_change_on_adding_sheet_eV": 0.635, "rigid_work_of_separation_J_per_m2": 5.356, "spacing_between_outer_planes_A": 1.864}, "largest_force_eV_per_A": 0.034, "structure_from_learned_potential": {"cell_A": [[4.028, 0.0, 0.0], [0.0, 13.953, 0.0], [0.0, 0.0, 32.017]], "symbols": ["Se", "In", "Se", "In", "Se", "Se", "In", "Se", "In", "Se", "Se", "In", "Se", "In", "Se", "Se", "In", "Se", "In", "Se", "Cr", "Cr", "Cr", "Cr", "Cr", "Cr", "Cr", "Cr", "Cr", "Cr", "Cr", "Cr", "Cr", "Cr", "Cr", "Cr", "Cr", "Cr", "Cr", "Cr", "Cr", "Cr", "Cr", "Cr", "Cr", "Cr", "Cr", "Cr", "Cr", "Cr", "Cr", "Cr", "Cr", "Cr", "Cr", "Cr", "Cr", "Cr", "Cr", "Cr", "Cr", "Cr", "Cr", "Cr", "Cr", "Cr", "Cr", "Cr", "Cr", "Cr"], "positions_A": [[2.033, 8.618, 16.762], [0.121, 10.399, 19.453], [2.15, 11.901, 20.661], [4.257, 10.064, 23.803], [2.24, 8.947, 25.017], [4.036, 12.335, 16.765], [6.029, 14.198, 18.985], [4.044, 15.273, 20.814], [6.483, 13.708, 22.686], [4.419, 12.632, 24.116], [4.024, 15.588, 16.732], [3.766, 17.706, 19.244], [1.796, 18.896, 20.959], [4.445, 17.289, 22.852], [2.386, 16.008, 24.045], [6.029, 19.282, 16.759], [4.203, 21.024, 18.993], [4.184, 22.346, 21.739], [6.189, 20.837, 23.112], [4.172, 19.498, 24.306], [0.004, 0.0, 14.96], [2.011, 1.429, 15.019], [-0.001, 2.846, 14.763], [2.013, 4.144, 14.774], [-0.007, 5.558, 15.032], [2.019, 6.978, 14.97], [0.002, 8.404, 15.038], [2.015, 9.822, 14.779], [0.003, 11.123, 14.785], [2.014, 12.534, 15.045], [0.0, 12.558, 12.913], [2.014, 0.0, 12.913], [0.0, 1.395, 12.913], [2.014, 2.791, 12.913], [0.0, 4.186, 12.913], [2.014, 5.581, 12.913], [0.0, 6.976, 12.913], [2.014, 8.372, 12.913], [0.0, 9.767, 12.913], [2.014, 11.162, 12.913], [0.0, 11.162, 10.906], [2.014, 12.558, 10.906], [0.0, 13.953, 10.906], [2.014, 1.395, 10.906], [0.0, 2.791, 10.906], [2.014, 4.186, 10.906], [0.0, 5.581, 10.906], [2.014, 6.976, 10.906], [0.0, 8.372, 10.906], [2.014, 9.767, 10.906], [0.0, 9.767, 8.903], [2.014, 11.162, 8.903], [0.0, 12.558, 8.903], [2.014, 13.953, 8.903], [0.0, 1.395, 8.903], [2.014, 2.791, 8.903], [0.0, 4.186, 8.903], [2.014, 5.581, 8.903], [0.0, 6.976, 8.903], [2.014, 8.372, 8.903], [0.0, 8.372, 7.0], [2.014, 9.767, 7.0], [0.0, 11.162, 7.0], [2.014, 12.558, 7.0], [0.0, 0.0, 7.0], [2.014, 1.395, 7.0], [0.0, 2.791, 7.0], [2.014, 4.186, 7.0], [0.0, 5.581, 7.0], [2.014, 6.976, 7.0]]}, "structure_after_dft": {"cell_A": [[4.028, 0.0, 0.0], [0.0, 13.953, 0.0], [0.0, 0.0, 32.017]], "symbols": ["Se", "In", "Se", "In", "Se", "Se", "In", "Se", "In", "Se", "Se", "In", "Se", "In", "Se", "Se", "In", "Se", "In", "Se", "Cr", "Cr", "Cr", "Cr", "Cr", "Cr", "Cr", "Cr", "Cr", "Cr", "Cr", "Cr", "Cr", "Cr", "Cr", "Cr", "Cr", "Cr", "Cr", "Cr", "Cr", "Cr", "Cr", "Cr", "Cr", "Cr", "Cr", "Cr", "Cr", "Cr", "Cr", "Cr", "Cr", "Cr", "Cr", "Cr", "Cr", "Cr", "Cr", "Cr", "Cr", "Cr", "Cr", "Cr", "Cr", "Cr", "Cr", "Cr", "Cr", "Cr"], "positions_A": [[2.047, 8.592, 16.776], [0.092, 10.352, 19.364], [2.117, 11.858, 20.594], [4.183, 10.124, 23.699], [2.167, 9.027, 24.934], [4.043, 12.358, 16.773], [6.099, 14.147, 18.973], [4.11, 15.204, 20.777], [6.294, 13.752, 22.574], [4.258, 12.686, 24.005], [4.036, 15.545, 16.746], [3.87, 17.633, 19.23], [1.894, 18.824, 21.009], [4.318, 17.369, 22.83], [2.281, 16.049, 23.963], [6.029, 19.3, 16.768], [4.249, 20.856, 19.12], [4.138, 22.346, 21.669], [6.137, 20.876, 23.12], [4.118, 19.558, 24.315], [-0.002, -0.003, 14.928], [2.019, 1.413, 14.981], [-0.001, 2.825, 14.79], [2.015, 4.156, 14.785], [0.0, 5.573, 14.993], [2.014, 6.977, 14.949], [0.004, 8.383, 15.001], [2.015, 9.794, 14.794], [0.001, 11.127, 14.797], [2.018, 12.544, 15.002], [0.0, 12.558, 12.935], [2.014, 0.0, 12.935], [0.0, 1.395, 12.935], [2.014, 2.791, 12.935], [0.0, 4.186, 12.935], [2.014, 5.581, 12.935], [0.0, 6.976, 12.935], [2.014, 8.372, 12.935], [0.0, 9.767, 12.935], [2.014, 11.162, 12.935], [0.0, 11.162, 10.94], [2.014, 12.558, 10.94], [0.0, 13.953, 10.94], [2.014, 1.395, 10.94], [0.0, 2.791, 10.94], [2.014, 4.186, 10.94], [0.0, 5.581, 10.94], [2.014, 6.976, 10.94], [0.0, 8.372, 10.94], [2.014, 9.767, 10.94], [0.0, 9.767, 8.927], [2.014, 11.162, 8.927], [0.0, 12.558, 8.927], [2.014, 13.953, 8.927], [0.0, 1.395, 8.927], [2.014, 2.791, 8.927], [0.0, 4.186, 8.927], [2.014, 5.581, 8.927], [0.0, 6.976, 8.927], [2.014, 8.372, 8.927], [0.0, 8.372, 7.015], [2.014, 9.767, 7.015], [0.0, 11.162, 7.015], [2.014, 12.558, 7.015], [0.0, 0.0, 7.015], [2.014, 1.395, 7.015], [0.0, 2.791, 7.015], [2.014, 4.186, 7.015], [0.0, 5.581, 7.015], [2.014, 6.976, 7.015]]}}, {"contact_thickness": "6 planes", "contact_strains": [0.0089, -0.0114], "area_A2": 56.2, "weight": 0.5, "values": {"electron_barrier_eV": 0.616, "hole_barrier_eV": 0.921, "work_function_of_slab_underside_eV": 5.022, "vacuum_level_change_on_adding_sheet_eV": 0.348, "rigid_work_of_separation_J_per_m2": 5.607, "spacing_between_outer_planes_A": 1.854}, "largest_force_eV_per_A": 0.028, "structure_from_learned_potential": {"cell_A": [[4.028, 0.0, 0.0], [0.0, 13.953, 0.0], [0.0, 0.0, 34.146]], "symbols": ["Se", "In", "Se", "In", "Se", "Se", "In", "Se", "In", "Se", "Se", "In", "Se", "In", "Se", "Se", "In", "Se", "In", "Se", "Cr", "Cr", "Cr", "Cr", "Cr", "Cr", "Cr", "Cr", "Cr", "Cr", "Cr", "Cr", "Cr", "Cr", "Cr", "Cr", "Cr", "Cr", "Cr", "Cr", "Cr", "Cr", "Cr", "Cr", "Cr", "Cr", "Cr", "Cr", "Cr", "Cr", "Cr", "Cr", "Cr", "Cr", "Cr", "Cr", "Cr", "Cr", "Cr", "Cr", "Cr", "Cr", "Cr", "Cr", "Cr", "Cr", "Cr", "Cr", "Cr", "Cr", "Cr", "Cr", "Cr", "Cr", "Cr", "Cr", "Cr", "Cr", "Cr", "Cr"], "positions_A": [[4.01, 12.801, 18.759], [3.933, 15.068, 20.987], [3.859, 16.228, 23.848], [5.863, 14.508, 24.811], [3.859, 13.099, 26.011], [6.024, 16.508, 18.756], [3.981, 18.335, 21.619], [5.987, 19.747, 22.943], [7.854, 17.498, 26.152], [5.843, 16.196, 27.146], [2.016, 19.782, 18.781], [2.113, 22.235, 21.458], [4.171, 22.941, 23.603], [5.708, 21.182, 25.223], [3.726, 20.043, 26.608], [4.067, 23.476, 18.741], [7.922, 25.276, 21.57], [5.905, 27.237, 22.335], [7.956, 24.505, 25.712], [5.946, 23.349, 26.924], [0.001, 0.056, 16.777], [2.012, 1.357, 16.78], [-0.007, 2.77, 17.039], [2.015, 4.199, 16.98], [-0.005, 5.62, 17.056], [2.017, 7.023, 16.793], [-0.001, 8.317, 16.775], [2.022, 9.747, 17.043], [0.004, 11.162, 16.97], [2.012, 12.599, 17.052], [0.0, 12.558, 14.921], [2.014, 0.0, 14.921], [0.0, 1.395, 14.921], [2.014, 2.791, 14.921], [0.0, 4.186, 14.921], [2.014, 5.581, 14.921], [0.0, 6.976, 14.921], [2.014, 8.372, 14.921], [0.0, 9.767, 14.921], [2.014, 11.162, 14.921], [0.0, 11.162, 12.915], [2.014, 12.558, 12.915], [0.0, 13.953, 12.915], [2.014, 1.395, 12.915], [0.0, 2.791, 12.915], [2.014, 4.186, 12.915], [0.0, 5.581, 12.915], [2.014, 6.976, 12.915], [0.0, 8.372, 12.915], [2.014, 9.767, 12.915], [0.0, 9.767, 10.904], [2.014, 11.162, 10.904], [0.0, 12.558, 10.904], [2.014, 13.953, 10.904], [0.0, 1.395, 10.904], [2.014, 2.791, 10.904], [0.0, 4.186, 10.904], [2.014, 5.581, 10.904], [0.0, 6.976, 10.904], [2.014, 8.372, 10.904], [0.0, 8.372, 8.903], [2.014, 9.767, 8.903], [0.0, 11.162, 8.903], [2.014, 12.558, 8.903], [0.0, 0.0, 8.903], [2.014, 1.395, 8.903], [0.0, 2.791, 8.903], [2.014, 4.186, 8.903], [0.0, 5.581, 8.903], [2.014, 6.976, 8.903], [0.0, 6.976, 7.0], [2.014, 8.372, 7.0], [0.0, 9.767, 7.0], [2.014, 11.162, 7.0], [0.0, 12.558, 7.0], [2.014, 13.953, 7.0], [0.0, 1.395, 7.0], [2.014, 2.791, 7.0], [0.0, 4.186, 7.0], [2.014, 5.581, 7.0]]}, "structure_after_dft": {"cell_A": [[4.028, 0.0, 0.0], [0.0, 13.953, 0.0], [0.0, 0.0, 34.146]], "symbols": ["Se", "In", "Se", "In", "Se", "Se", "In", "Se", "In", "Se", "Se", "In", "Se", "In", "Se", "Se", "In", "Se", "In", "Se", "Cr", "Cr", "Cr", "Cr", "Cr", "Cr", "Cr", "Cr", "Cr", "Cr", "Cr", "Cr", "Cr", "Cr", "Cr", "Cr", "Cr", "Cr", "Cr", "Cr", "Cr", "Cr", "Cr", "Cr", "Cr", "Cr", "Cr", "Cr", "Cr", "Cr", "Cr", "Cr", "Cr", "Cr", "Cr", "Cr", "Cr", "Cr", "Cr", "Cr", "Cr", "Cr", "Cr", "Cr", "Cr", "Cr", "Cr", "Cr", "Cr", "Cr", "Cr", "Cr", "Cr", "Cr", "Cr", "Cr", "Cr", "Cr", "Cr", "Cr"], "positions_A": [[4.005, 12.772, 18.769], [3.925, 14.993, 20.991], [3.884, 16.214, 23.714], [5.894, 14.503, 24.735], [3.89, 13.098, 25.938], [6.012, 16.536, 18.776], [3.986, 18.388, 21.511], [5.992, 19.736, 22.943], [7.902, 17.515, 26.014], [5.89, 16.204, 27.01], [2.015, 19.757, 18.782], [2.046, 22.228, 21.498], [4.077, 22.942, 23.568], [5.807, 21.175, 25.177], [3.819, 20.033, 26.559], [4.061, 23.5, 18.751], [7.915, 25.226, 21.56], [5.912, 27.154, 22.271], [7.973, 24.507, 25.682], [5.96, 23.341, 26.877], [-0.001, 0.047, 16.795], [2.013, 1.371, 16.801], [-0.004, 2.779, 17.01], [2.009, 4.194, 16.954], [-0.0, 5.599, 17.023], [2.015, 7.009, 16.8], [0.0, 8.321, 16.796], [2.016, 9.751, 17.007], [0.003, 11.159, 16.946], [2.012, 12.581, 17.018], [0.0, 12.558, 14.938], [2.014, 0.0, 14.938], [0.0, 1.395, 14.938], [2.014, 2.791, 14.938], [0.0, 4.186, 14.938], [2.014, 5.581, 14.938], [0.0, 6.976, 14.938], [2.014, 8.372, 14.938], [0.0, 9.767, 14.938], [2.014, 11.162, 14.938], [0.0, 11.162, 12.942], [2.014, 12.558, 12.942], [0.0, 13.953, 12.942], [2.014, 1.395, 12.942], [0.0, 2.791, 12.942], [2.014, 4.186, 12.942], [0.0, 5.581, 12.942], [2.014, 6.976, 12.942], [0.0, 8.372, 12.942], [2.014, 9.767, 12.942], [0.0, 9.767, 10.943], [2.014, 11.162, 10.943], [0.0, 12.558, 10.943], [2.014, 13.953, 10.943], [0.0, 1.395, 10.943], [2.014, 2.791, 10.943], [0.0, 4.186, 10.943], [2.014, 5.581, 10.943], [0.0, 6.976, 10.943], [2.014, 8.372, 10.943], [0.0, 8.372, 8.93], [2.014, 9.767, 8.93], [0.0, 11.162, 8.93], [2.014, 12.558, 8.93], [0.0, 0.0, 8.93], [2.014, 1.395, 8.93], [0.0, 2.791, 8.93], [2.014, 4.186, 8.93], [0.0, 5.581, 8.93], [2.014, 6.976, 8.93], [0.0, 6.976, 7.015], [2.014, 8.372, 7.015], [0.0, 9.767, 7.015], [2.014, 11.162, 7.015], [0.0, 12.558, 7.015], [2.014, 13.953, 7.015], [0.0, 1.395, 7.015], [2.014, 2.791, 7.015], [0.0, 4.186, 7.015], [2.014, 5.581, 7.015]]}}], "notes_on_the_results": {"notes": ["the sheet is polar, so its ionisation energy and affinity are those of the side that faces the contact; on the free sheet's far side the vacuum level differs from that side's by +1.36 eV, in r²SCAN", "a bond in the sheet has changed by over 10%, so the barriers only say where the free sheet's edges would lie"]}, "run_times": ["starting structure from the learned potential PET-MAD, 2 runs (70 to 80 atoms): 84 to 90 s each on 16 vCPUs (AMD EPYC).", "r²SCAN+rVV10 relaxation in our DFT code, 2 runs (70 to 80 atoms): 942 to 1,786 s each on 16 vCPUs (AMD EPYC, Intel Xeon).", "r²SCAN+rVV10 single point in our DFT code, 2 runs (70 to 80 atoms): 162 to 196 s each on 60 vCPUs (AMD EPYC, Intel Xeon).", "r²SCAN+rVV10 single points on the whole and its two parts in our DFT code, 2 runs (70 to 80 atoms): 441 to 690 s each on 16 vCPUs (AMD EPYC, Intel Xeon)."]}